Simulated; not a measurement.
{"formula": "Rb4InI5", "space_group": "I4", "property": "orbital make-up of the electronic states", "method": {"name": "r²SCAN+rVV10, with Löwdin's projections of the states", "program": "our DFT code", "known_error": "In our tests on 61 crystals, our DFT code and VASP agreed within 0.05 eV on a centre and 1 point on a share nine times in ten, but another choice of orbitals often changes a share by 10 to 60% of itself, and typically moves a centre by 0.1 eV, or by 0.3 for an early metal's d and 0.7 for a metal's p."}, "notes": ["Our DFT code projects the states on free atoms' orbitals, made orthogonal by Löwdin's method, and our own script averages over energy, so counts and shares are approximate.", "A shell's centre is the mean energy of the middle 80% of its filled states, over all its element's atoms, and its marks are the means around their 10% and 90% points. Its count includes its share of the bonds, so a formally empty shell has one too.", "Energies are from the valence-band top, and states are counted down to −17 eV. A shell may have gaps between its marks, so its centre is a mean and needn't be a level. Weight in a distant band can pull a mark far out, and the centre too.", "The shares of the highest filled and the lowest empty state are means over any states that are degenerate with them. Those within 0.3 eV can differ, since a flatter band nearby can outweigh that state.", "The rest of the states lies in shells that aren't named, such as most elements' outer s, or in no orbital, as between the atoms. Most metals' empty p shells aren't projected on, so their neighbours' counts and shares take in part of that weight.", "These states are calculated without spin–orbit coupling, which would split I 5p, In 5p and Rb 4p.", "The remaining notes are on the crystal's structure and ground state.", "The gap of a halide in r²SCAN+rVV10 is typically 25 to 35% too narrow, by our tests."], "structure": {"cell": {"a": 11.413, "c": 7.242}, "sites": [["Rb", "8c", 0.0978, 0.2989, 0], ["In", "2a", 0, 0, 0.5091], ["I", "2a", 0, 0, 0.0536], ["I", "8c", 0.0972, 0.293, 0.4999]], "relaxed_in": "r²SCAN+rVV10", "starting_structure": "a calculated one from the Alexandria database"}, "values": {"filled_shells": {"Rb 4p": {"electrons_per_atom": 6.0, "centre_eV": -10.5, "lower_mark_eV": -10.6, "upper_mark_eV": -10.4}, "In 5s": {"electrons_per_atom": 1.9, "centre_eV": -2.69, "lower_mark_eV": -4.1, "upper_mark_eV": -0.2}, "In 5p": {"electrons_per_atom": 1.0, "centre_eV": null, "lower_mark_eV": null, "upper_mark_eV": -1.4}, "I 5p": {"electrons_per_atom": 5.6, "centre_eV": -1.65, "lower_mark_eV": -2.3, "upper_mark_eV": -1.2}}, "shares_within_0.3_eV_of_the_valence_band_top_percent": {"I 5p": 56, "In 5s": 38, "In 5p": 3, "the rest": 3}, "shares_within_0.3_eV_of_the_conduction_band_bottom_percent": {"In 5p": 81, "I 5p": 6, "In 5s": 1, "the rest": 13}, "shares_of_the_highest_filled_state_percent": {"I 5p": 57, "In 5s": 40, "In 5p": 2, "the rest": 2}, "shares_of_the_lowest_empty_state_percent": {"In 5p": 83, "I 5p": 4, "the rest": 12}}, "ground_state": {"method": "r²SCAN+rVV10", "program": "our DFT code", "energy_above_hull_meV_per_atom": 18, "magnetic_order": "none"}, "notes_on_the_results": {"notes": ["Part of In 5p lies far down, among the s bands, which pull its lower mark down to −11.9 eV, and can pull its centre too, which comes out at −3.08 eV, so neither is given as a value.", "The highest energy at which Rb 4p holds most of the states is −10.28 eV, and the next band begins 6.15 eV above that."]}, "run_times": {"this_property": ["Our DFT code, r²SCAN+rVV10 single point with density of states (10 atoms, 4×4×4 k-mesh, 9×9×9 k-mesh for the density of states): 96 s on 16 vCPUs (Intel Xeon)."]}}